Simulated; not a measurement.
{"formula": "Mo3Cr2MnB4", "space_group": "Amm2", "property": "orbital make-up of the electronic states", "method": {"name": "r²SCAN, with Löwdin's projections of the states", "program": "our DFT code", "known_error": "In our tests on 61 crystals, our DFT code and VASP agreed within 0.05 eV on a centre and 1 point on a share nine times in ten, but another choice of orbitals often changes a share by 10 to 60% of itself, and typically moves a centre by 0.1 eV, or by 0.3 for an early metal's d and 0.7 for a metal's p."}, "notes": ["Our DFT code projects the states on free atoms' orbitals, made orthogonal by Löwdin's method, and our own script averages over energy, so counts and shares are approximate.", "A shell's centre is the mean energy of the middle 80% of its filled states, over all its element's atoms, and its marks are the means around their 10% and 90% points. Its count includes its share of the bonds, so a formally empty shell has one too.", "Energies are from the Fermi level, and states are counted down to −12 eV, or −17 for Mo 4d, Cr 3d and B 2p. A shell may have gaps between its marks, so its centre is a mean and needn't be a level. Weight in a distant band can pull a mark far out, and the centre too.", "Densities of states are of both spins, and are converged to about 5%, except beside narrow peaks and in dips. Those at the Fermi level are averaged over about 0.1 eV, so beside a steep edge they take in its tail.", "The rest of the states lies in shells that aren't named, such as most elements' outer s, or in no orbital, as between the atoms. Most metals' empty p shells aren't projected on, so their neighbours' counts and shares take in part of that weight.", "The remaining notes are on the crystal's structure and ground state.", "r²SCAN puts the magnetic metals Cr, Fe and Co too low in energy beside many of their compounds, so one that has been made can seem unstable, most of all where that element is among its competing phases.", "r²SCAN can give a metal moments that are too large, or that the real one lacks, and can choose the wrong order."], "structure": {"cell": {"a": 3.097, "b": 8.17, "c": 8.089}, "sites": [["Mo", "2a", 0, 0, 0], ["Mo", "4d", 0, 0.1778, 0.3254], ["Cr", "4e", 0.5, 0.2487, 0.5749], ["Mn", "2a", 0, 0, 0.6487], ["B", "2b", 0.5, 0, 0.2115], ["B", "2b", 0.5, 0, 0.4461], ["B", "4e", 0.5, 0.1124, 0.8188]], "relaxed_in": "r²SCAN", "starting_structure": "a calculated one, made by putting other elements into a structure from the Materials Project or the Crystallography Open Database and relaxing it with the learned potential PET-OMat"}, "values": {"filled_shells": {"Mo 4d": {"electrons_per_atom": 5.1, "centre_eV": -3.79, "lower_mark_eV": -7.4, "upper_mark_eV": -1.2}, "Cr 3d": {"electrons_per_atom": 5.1, "centre_eV": -2.39, "lower_mark_eV": -5.2, "upper_mark_eV": -0.5}, "Mn 3d": {"electrons_per_atom": 5.7, "centre_eV": -2.94, "lower_mark_eV": -5.3, "upper_mark_eV": -0.8}, "B 2p": {"electrons_per_atom": 2.5, "centre_eV": -4.62, "lower_mark_eV": -8.0, "upper_mark_eV": -2.1}}, "states_at_the_fermi_level_per_eV_per_atom": 0.44, "mean_states_per_eV_per_atom_in_ranges_from_the_fermi_level": {"−1.5 to 0 eV": 0.46, "−0.3 to 0 eV": 0.43, "0 to 0.3 eV": 0.47, "0 to 1.5 eV": 0.73}, "shares_at_the_fermi_level_percent": {"Cr 3d": 45, "Mo 4d": 30, "Mn 3d": 14, "B 2p": 8, "the rest": 3}, "states_at_the_fermi_level_per_eV_per_atom_of_its_element": {"Mo 4d": 0.45, "Cr 3d": 1.01, "Mn 3d": 0.61, "B 2p": 0.086}}, "ground_state": {"method": "r²SCAN", "program": "our DFT code", "energy_above_hull_meV_per_atom": 59, "magnetic_order": "antiferromagnetic"}, "notes_on_the_results": {"notes": ["Within 1.5 eV of the Fermi level the density of states, per eV and atom and averaged over about 0.1 eV, is highest (1.10) at +1.15 eV. Within 1.5 eV of the Fermi level it is lowest (0.36) at −1.35 eV."]}, "run_times": {"this_property": ["Our DFT code, r²SCAN single point with density of states (20 atoms, 275 k-points, 1,344-point k-mesh for the density of states, spin-polarised): 1.9 min on 16 vCPUs (AMD EPYC)."]}}